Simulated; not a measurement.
{"formula": "BaGe2As2", "space_group": "P4_2mc", "property": "Pockels effect", "method": {"name": "r²SCAN perturbation theory for χ⁽²⁾, the Raman tensors and the Born charges, and r²SCAN+rVV10 finite displacements for the vibrations at Γ, in a clamped cell at 0 K and at low optical frequency", "program": "The DFT code, with our own scripts for combining those by Veithen, Gonze and Ghosez's formula", "known_error": "The error of these figures isn't known, since our tests against measurement counted no such run."}, "caution": "Some of these results are doubtful; see the notes after them.", "values": {"largest_r_pm_per_V": null, "largest_n3r_pm_per_V": null, "largest_n3r_over_the_permittivity_along_the_field_pm_per_V": null}, "structure": {"cell": {"a": 7.815, "c": 8.663}, "sites": [["Ba", "2a", 0, 0, 0], ["Ba", "2c", 0, 0.5, 0.023], ["Ge", "4e", 0.1633, 0.5, 0.6076], ["Ge", "4e", 0.3346, 0.5, 0.3673], ["As", "8f", 0.2307, 0.2457, 0.7555]], "relaxed_in": "r²SCAN+rVV10", "starting_structure": "a measured one from the Crystallography Open Database"}, "ground_state": {"method": "r²SCAN+rVV10", "program": "dft", "energy_above_hull_meV_per_atom": 0, "magnetic_order": "none"}, "notes_on_the_results": {"notes": ["This run failed a check, so its figures are only in these notes, as calculated, and aren't given as values. In r²SCAN+rVV10 the least direct gap is only 0.57 eV, under our limit of 0.7 eV, below which a response of third order depends strongly on the gap, and may not be converged.", "The electrons' response keeps r²SCAN's own gap, which is about 0.4 eV on its k-mesh, though a mesh can miss the band edges. The cell is clamped, as above its acoustic resonances, so the part that a piezoelectric strain adds is left out.", "r in pm/V, with its electrons' and its ions' parts in brackets, and x, y and z along a, b and c: r₃₃ = −3.40 (−3.07, −0.33), r₅₁ = −0.25 (−0.11, −0.14), r₁₃ = +0.12 (−0.10, +0.21), and symmetry gives the rest.", "The largest coefficient for any polarisation of the light and direction of the field is 3.40 pm/V, for light polarised along c and a field along c. The clamped permittivity along that field is 16.9.", "Of that coefficient, taken as positive, the electrons give +3.07 pm/V and the ions +0.33. The ions' largest parts come from the vibrations at 122 cm⁻¹ (+0.99 pm/V, with its kinetic energy 76% on As and 19% on Ba) and 187 cm⁻¹ (−0.25 pm/V, with 70% on Ge and 30% on As).", "The electrons' refractive index n at low frequency is 3.595 for light polarised across c and 3.346 along it. A field E changes the refractive index n by −n³rE/2.", "The product n³r reaches 127 pm/V, for about the same light and field as r.", "The ratio of n³r to the clamped permittivity along the field reaches 7.52 pm/V, for about the same light and field as r.", "The remaining notes are on the crystal's structure and ground state.", "In r²SCAN+rVV10, a gap as narrow as this crystal's is often half the real one, or less."]}, "run_times": {"this_property": ["r²SCAN DFPT Raman tensors and χ⁽²⁾ with their ground state (20 atoms, 3×3×3 k-mesh, 180-point k-mesh for the density and further k-points of its own for the field's response): 41 min on 16 vCPUs (Intel Xeon).", "r²SCAN+rVV10 finite-difference Γ-point phonons with their ground state (20 atoms, 5×5×5 k-mesh): 9.1 min on 16 vCPUs (AMD EPYC).", "r²SCAN DFPT permittivity and Born charges with their ground state (20 atoms, 5×5×5 k-mesh, further k-points of its own for the field's response): 3.7 min on 16 vCPUs (AMD EPYC).", "Together these used 14 vCPU-hours."]}}